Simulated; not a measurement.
{"formula": "TiCu2Zn", "space_group": "P4/mmm", "property": "Bader charges", "method": {"name": "r²SCAN, with Bader's analysis of the density", "program": "our DFT code", "known_error": "In our tests on over 100 crystals, our DFT code's and VASP's mean charges of an element differed by 0.01 e in the median, and by about 0.3 e at most, in perchlorates, where our DFT code's match a calculation with all the electrons."}, "notes": ["A Bader charge is not an oxidation state: in a salt it's usually smaller, and in an alloy it also counts how the atoms share the space.", "Our own script averages the atoms' charges, and gives any maximum of the density on a bond between two like atoms of a non-metal or metalloid to those atoms.", "Electrons between the atoms, as in an electride, count as an atom's unless the density has a maximum there.", "The remaining notes are on the crystal's structure and ground state.", "r²SCAN can give a metal moments that are too large, or that the real one lacks, and can choose the wrong order."], "values": {"mean_charges_e": {"Ti": 1.19, "Cu": -0.66, "Zn": 0.13}, "mean_basin_volumes_Å3": {"Ti": 11.1, "Cu": 15.0, "Zn": 12.4}}, "structure": {"cell": {"a": 2.818, "c": 6.726}, "sites": [["Ti", "1a", 0, 0, 0], ["Cu", "2h", 0.5, 0.5, 0.2688], ["Zn", "1b", 0, 0, 0.5]], "relaxed_in": "r²SCAN", "starting_structure": "a calculated one from the Open Quantum Materials Database"}, "ground_state": {"method": "r²SCAN", "program": "our DFT code", "energy_above_hull_meV_per_atom": 75, "magnetic_order": "ferromagnetic"}, "notes_on_the_results": {"notes": ["The remaining notes are on the crystal's structure and ground state.", "The crystal lies 75 meV per atom above another structure of this formula, one from the Materials Project in space group Fm-3m."]}, "run_times": {"this_property": ["Our DFT code, r²SCAN single point with Bader charges (4 atoms, 4,608 k-points, spin-polarised): 2.3 min on 4 vCPUs (Intel Xeon)."]}}